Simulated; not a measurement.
{"material": "amorphous Ge₃₅As₂₄Te₂₈Se₁₃", "family": "infrared chalcogenide glasses", "design": {"base": "Ge", "second": "Se", "second_percent": 13, "third": "Te", "third_percent": 28, "fourth": "As", "fourth_percent": 24}, "nominal_atomic_percent": {"As": 24.0, "Ge": 35.0, "Se": 13.0, "Te": 28.0}, "method": "One cell of this glass, which learned potentials quenched from the melt and DFT then relaxed. One cell's values scatter about the glass's. The melts were cooled under a load, which was chosen to bring six trial glasses near their measured densities. So fast a quench leaves more disorder than a real glass has, and the composition may really crystallise or unmix. VASP then calculated the cells in r²SCAN+rVV10 at one k-point, without spin. A cell counts as relaxed if no force is over 0.15 eV/Å. A learned potential proposes how the ions follow a strain or a field, and directions in which it slides are pinned. That can leave one cell's modulus a fifth too high. The moduli are Voigt's averages, an upper bound. Neighbours are counted within 0.4 Å of the sum of their covalent radii but not across four-membered rings, and their means are over the atoms. The mean bond length averages each kind of bond's median. The formation energy is from the elements' crystals and molecules, whose runs had their own cutoff and k-meshes, with no correction. The electrons' responses are plain r²SCAN's. The spectrum is of independent electrons on a finer mesh, with the empty bands raised by HSE06's shift. Tauc's line is fitted where α is 100,000 to 400,000 per cm. The index is at 1550 nm, from that spectrum alone. The index leaves out the defects' absorption, below the Tauc gap or under 0.25 eV in r²SCAN. A nearly gapless cell's index can be a fifth from the others'.", "check_against_measurements": {"summary": "Against measurements on chalcogenide films and glasses, this method's mean error, and its root-mean-square error in a change, were: density 3% low and 4% (32 cases, and 1 with no value); Young's modulus 14% low and 20% (32 cases); index 7% high and 11% (18 cases); dielectric constant κ 4% high and 24% (8 cases, and 2 with no value); Tauc gap 22% low and 29% (27 cases). Over amorphous materials of all sorts, they were 1% high and 2% for 50 bond lengths, and 1% high and 13% for 53 coordination numbers. Between like materials the Tauc gap did no better than predicting no change. There were too few cases to judge dielectric constant κ. No formation energy or thermal conductivity was compared.", "properties": {"density": {"bar": "met", "least_change_taken_as_resolved": "10%"}, "Young's modulus": {"bar": "missed, with an error in a change of 20%, against a bar of 13% and 44% for predicting no change", "least_change_taken_as_resolved": "22%"}, "refractive index": {"bar": "missed, with an error in a change of 11%, against a bar of 3.5% and 22% for predicting no change", "least_change_taken_as_resolved": "13%"}, "mean bond length": {"bar": "missed, with an error in a change of 2.7% among films, against a bar of 2% and 22% for predicting no change", "least_change_taken_as_resolved": "4%"}, "mean coordination number": {"bar": "missed, with an error in a change of 13% (15% among films), against a bar of 10% and 69% for predicting no change", "least_change_taken_as_resolved": "17%"}}, "failed": {"Tauc gap, between like materials": "an error in a change of 29%, against a bar of 9% and 24% for predicting no change"}}, "atoms_in_the_cell": {"As": 24, "Ge": 35, "Se": 13, "Te": 28}, "density_g_per_cm3": 5.029, "youngs_modulus_gpa": 25.887, "mean_coordination": 2.92, "mean_bond_length_angstrom": 2.533, "formation_energy_ev_per_atom": 0.013, "static_dielectric_constant": 19.305, "refractive_index": 3.918, "tauc_gap_ev": 0.747, "bulk_modulus_gpa": 20.78, "shear_modulus_gpa": 10.016, "electronic_dielectric_constant": 12.345, "hse06_gap_between_levels_at_gamma_ev": 0.911, "failures": [], "structure_from_the_learned_potential": {"cubic_cell_side_angstrom": 14.303, "positions_angstrom": {"As": [[9.274, 4.465, 12.43], [1.399, 13.699, 1.946], [8.015, 10.978, 13.147], [14.295, 14.181, 6.56], [0.684, 0.275, 8.864], [0.164, 3.615, 4.804], [11.182, 1.781, 9.972], [2.484, 12.134, 0.411], [2.701, 13.139, 8.749], [4.654, 11.835, 1.482], [12.602, 6.696, 6.271], [10.204, 1.032, 13.904], [2.068, 0.219, 5.275], [2.394, 2.677, 5.384], [3.161, 5.703, 5.503], [2.122, 11.013, 7.542], [3.948, 14.079, 6.857], [7.183, 3.305, 13.107], [11.049, 3.304, 13.75], [4.591, 4.328, 2.088], [5.04, 5.942, 3.874], [1.834, 10.107, 1.783], [12.829, 3.489, 8.08], [0.09, 5.049, 6.843]], "Ge": [[13.842, 13.776, 0.339], [3.63, 2.446, 3.262], [4.611, 9.357, 4.706], [7.465, 1.656, 9.731], [4.236, 2.028, 7.966], [14.195, 8.699, 11.305], [5.425, 14.14, 1.504], [11.788, 0.252, 1.314], [8.857, 9.736, 0.767], [12.581, 6.2, 13.511], [1.889, 3.02, 12.34], [2.665, 9.824, 9.643], [9.846, 10.792, 9.727], [13.198, 2.021, 6.163], [5.579, 11.216, 13.575], [1.485, 7.261, 2.198], [8.897, 1.337, 1.81], [12.48, 2.609, 11.885], [6.581, 7.518, 13.44], [11.281, 1.829, 4.663], [13.744, 10.538, 1.868], [2.49, 5.156, 1.164], [13.365, 8.165, 8.17], [9.282, 3.31, 10.266], [9.494, 10.857, 2.863], [10.997, 12.873, 2.975], [8.012, 10.169, 6.451], [5.13, 9.656, 10.5], [10.294, 0.037, 11.507], [8.231, 12.576, 8.907], [5.848, 5.36, 12.494], [12.238, 8.555, 1.892], [6.12, 6.223, 7.521], [2.538, 1.454, 1.322], [11.066, 4.883, 7.069]], "Se": [[7.655, 13.638, 1.042], [12.485, 2.093, 2.606], [6.435, 11.104, 8.018], [0.171, 7.806, 13.455], [5.166, 2.018, 10.173], [1.057, 3.194, 0.564], [5.377, 0.874, 3.669], [9.952, 14.142, 4.715], [4.028, 7.588, 6.737], [13.082, 11.573, 14.119], [4.37, 1.189, 14.109], [1.299, 6.884, 4.595], [4.207, 7.876, 2.717]], "Te": [[13.204, 11.987, 3.953], [1.126, 10.956, 11.45], [4.35, 8.92, 13.218], [11.832, 8.155, 10.304], [14.116, 4.577, 11.505], [3.212, 5.563, 12.92], [8.004, 0.533, 7.469], [10.64, 8.783, 3.936], [9.844, 3.979, 4.92], [13.776, 10.661, 7.459], [11.016, 8.848, 13.905], [4.646, 12.307, 11.427], [5.803, 3.632, 6.547], [9.173, 5.444, 8.785], [1.36, 7.443, 9.406], [7.369, 11.428, 4.215], [14.194, 0.596, 12.295], [11.752, 12.347, 10.747], [7.639, 7.584, 1.489], [2.298, 10.762, 4.277], [7.668, 3.633, 1.344], [1.837, 2.66, 8.902], [5.17, 6.257, 10.088], [13.03, 6.073, 1.961], [8.005, 7.6, 6.071], [7.703, 13.91, 11.388], [8.075, 8.791, 11.691], [10.431, 10.962, 7.11]]}}, "structure_relaxed_by_dft": {"cubic_cell_side_angstrom": 14.344, "positions_angstrom": {"As": [[9.19, 4.392, 12.465], [1.411, 13.756, 1.973], [8.011, 10.936, 13.119], [0.067, 14.268, 6.481], [0.683, 0.281, 8.826], [0.184, 3.695, 4.738], [11.223, 1.721, 10.013], [2.508, 12.274, 0.325], [2.683, 13.173, 8.757], [4.675, 11.891, 1.416], [12.662, 6.684, 6.216], [10.247, 0.999, 13.986], [2.152, 0.3, 5.244], [2.423, 2.808, 5.316], [3.255, 5.734, 5.781], [2.13, 11.017, 7.508], [3.96, 14.094, 6.871], [7.124, 3.232, 13.287], [11.014, 3.299, 13.788], [4.582, 4.468, 2.067], [5.037, 5.911, 4.0], [1.886, 10.195, 1.609], [12.845, 3.46, 8.066], [0.103, 5.051, 6.847]], "Ge": [[13.905, 13.816, 0.351], [3.641, 2.54, 3.193], [4.644, 9.406, 4.808], [7.486, 1.627, 9.736], [4.283, 1.986, 7.958], [14.24, 8.734, 11.307], [5.41, 14.206, 1.473], [11.858, 0.265, 1.332], [8.878, 9.8, 0.754], [12.567, 6.238, 13.522], [1.888, 3.09, 12.472], [2.711, 9.8, 9.642], [9.806, 10.652, 9.845], [13.276, 2.064, 6.117], [5.569, 11.251, 13.518], [1.43, 7.335, 2.447], [8.924, 1.317, 1.829], [12.498, 2.571, 11.94], [6.521, 7.457, 13.639], [11.338, 1.875, 4.64], [13.818, 10.579, 1.815], [2.375, 5.235, 1.277], [13.448, 8.157, 8.118], [9.312, 3.272, 10.267], [9.487, 10.973, 2.834], [11.041, 12.936, 2.971], [7.952, 10.181, 6.368], [5.176, 9.452, 10.52], [10.305, 0.004, 11.574], [8.186, 12.474, 8.895], [5.757, 5.285, 12.731], [12.279, 8.628, 1.843], [6.335, 6.173, 7.617], [2.501, 1.493, 1.321], [11.127, 4.898, 7.071]], "Se": [[7.654, 13.677, 1.053], [12.588, 2.117, 2.603], [6.357, 11.001, 7.937], [0.119, 7.821, 13.474], [5.18, 2.025, 10.179], [0.959, 3.209, 0.568], [5.344, 0.911, 3.635], [10.021, 14.228, 4.71], [4.233, 7.681, 6.855], [13.069, 11.643, 14.132], [4.323, 1.191, 14.105], [1.347, 6.953, 4.874], [4.176, 7.873, 2.899]], "Te": [[13.265, 12.007, 3.94], [1.22, 10.955, 11.494], [4.327, 8.938, 13.239], [11.876, 8.113, 10.255], [14.117, 4.559, 11.516], [3.129, 5.635, 13.082], [7.944, 0.4, 7.507], [10.672, 8.885, 3.888], [9.964, 4.079, 4.86], [13.85, 10.7, 7.523], [11.03, 8.926, 13.898], [4.618, 12.214, 11.285], [5.799, 3.547, 6.497], [9.265, 5.47, 8.819], [1.377, 7.438, 9.404], [7.338, 11.522, 4.192], [14.244, 0.572, 12.333], [11.703, 12.331, 10.709], [7.688, 7.653, 1.593], [2.465, 10.965, 4.079], [7.766, 3.676, 1.416], [1.877, 2.629, 8.88], [5.431, 6.146, 10.275], [12.995, 6.118, 1.953], [8.199, 7.645, 6.113], [7.708, 14.103, 11.529], [7.994, 8.658, 11.798], [10.242, 11.217, 7.181]]}}, "run_times": ["melt and quench on a learned NEP in LAMMPS, and an anneal on PET-MAD-S 1.6, 6 runs (100 atoms): 743 to 1,207 s each on 4 vCPUs (AMD EPYC, Intel Xeon).", "r²SCAN+rVV10 relaxation in VASP, 6 runs (100 atoms): 544 to 1,119 s each on 16 vCPUs (AMD EPYC).", "r²SCAN response to a field in VASP, 4 runs (100 atoms): 2,649 to 3,803 s each on 16 vCPUs (AMD EPYC, Intel Xeon).", "r²SCAN+rVV10 force constants in VASP, 4 runs (100 atoms): 630 to 893 s each on 16 vCPUs (AMD EPYC, Intel Xeon).", "r²SCAN+rVV10 elastic constants in VASP, 6 runs (100 atoms): 703 to 1,506 s each on 16 vCPUs (AMD EPYC, Intel Xeon).", "HSE06 levels in VASP, 4 runs (100 atoms): 219 to 943 s each on 16 vCPUs (AMD EPYC, Intel Xeon).", "r²SCAN optical spectrum in VASP, 4 runs (100 atoms): 552 to 947 s each on 16 vCPUs (AMD EPYC, Intel Xeon)."]}